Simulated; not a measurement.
{"formula": "K3Cr(OH)6", "space_group": "R-3c", "property": "electric field gradients and quadrupole couplings", "method": {"name": "r²SCAN+U (U = 1 eV on Cr)", "program": "dft", "known_error": "In our tests on 74 crystals, none a known magnet or with a U, 83 quadrupole couplings lay typically 10% from the measured ones, but small ones can be far off, and in four salts with nearly degenerate d orbitals Fe's Mössbauer splittings were mostly 1.6 to 3 times too large."}, "notes": ["The gradients are for atoms at rest. Vzz is the tensor's principal value of largest size. A coupling is the size of eQVzz/h, for the isotope's tabulated quadrupole moment Q (Stone, IAEA, INDC(NDS)-0833, 2021).", "The gradients are those of the magnetic state, whose order, uneven filling of the orbitals or slight distortion can give a site a gradient or an asymmetry that the structure's symmetry forbids. Where it makes a site's atoms differ, the largest is given. An NQR line leaves out the hyperfine field of that order, which would split it.", "Our tests had no ²H. Where water or a CH₃, NH₃ or NH₄ group turns, a measured coupling is an average, and can be far smaller.", "The remaining notes are on the crystal's structure and ground state.", "In our tests on oxides, the gap in r²SCAN with a U missed measured ones by 0.5 eV on average, and was about as often too wide as too narrow.", "r²SCAN+U can choose the wrong magnetic order, or give one to a crystal that really has none."], "values": {"sites": {"K": {"Vzz_1e21_V_per_m2": 2.81, "asymmetry": 0.56, "Vzz_axis": "at 77° to its shortest bond (to O)", "isotope": "39K", "quadrupole_coupling_size_MHz": 4.09, "highest_NQR_line_MHz": 2.15}, "Cr": {"Vzz_1e21_V_per_m2": -0.006, "asymmetry": 0.0, "isotope": "53Cr", "quadrupole_coupling_size_MHz": 0.022, "highest_NQR_line_MHz": 0.011}, "O": {"Vzz_1e21_V_per_m2": 13.4, "asymmetry": 0.38, "isotope": "17O", "quadrupole_coupling_size_MHz": 8.31, "highest_NQR_line_MHz": 2.43}, "H": {"Vzz_1e21_V_per_m2": 4.6, "asymmetry": 0.02, "isotope": "2H", "quadrupole_coupling_size_MHz": 0.318, "highest_NQR_line_MHz": 0.24}}}, "structure": {"cell": {"a": 10.644, "c": 11.082}, "sites": [["K", "18e", 0.3777, 0, 0.25], ["Cr", "6b", 0, 0, 0], ["O", "36f", 0.0127, 0.1595, 0.3934], ["H", "36f", 0.0605, 0.1547, 0.3214]], "relaxed_in": "r²SCAN+U (U = 1 eV on Cr)", "starting_structure": "a calculated one from the Materials Project"}, "ground_state": {"method": "r²SCAN+U", "program": "dft", "energy_above_hull_meV_per_atom": 0, "magnetic_order": "antiferromagnetic"}, "run_times": {"this_property": ["r²SCAN+U single point with electric field gradients (32 atoms, 128 k-points, spin-polarised): 30 s on 16 vCPUs (AMD EPYC)."]}}